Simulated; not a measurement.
{"formula": "NiSnO3", "space_group": "R3c", "property": "Raman spectrum", "method": {"name": "harmonic modes at Γ, from force constants by displacements in r²SCAN+U, and Born charges and Raman tensors by perturbation theory in PBEsol, with Placzek's formula for a powder's areas at 532 nm and 300 K, off resonance", "program": "The DFT code, with our own scripts for the modes, their symmetries and their areas", "known_error": "In our tests on 11 magnets with a gap, ten of them with a U, half of 62 measured Raman lines were met within 1.2%, and nine in ten within 3.8%."}, "notes": ["Strongest means of largest area. Widths aren't calculated, and a narrow line may stand taller.", "At third order the DFT code takes a magnet only in a GGA without a U, whose gap is usually far too narrow, and the response may then be several times too large.", "Only a few kinds of bond are examined in naming a mode's motion, so it may also stretch others.", "Polar modes are given at their transverse frequencies, with only the Raman area that is scattered within about 15 cm⁻¹ of those. Their longitudinal and oblique waves scatter at other frequencies, and are left out of the lines, the total and the shares.", "Scattering by magnons is left out.", "The values leave out spin–orbit coupling.", "The remaining notes are on the crystal's structure and ground state.", "In our tests on oxides of divalent Mn or Ni, the gap in r²SCAN with a U was mostly too narrow, by up to 1.8 eV.", "r²SCAN+U can choose the wrong magnetic order, or give one to a crystal that really has none."], "caution": "Some of these results are doubtful; see the notes after them.", "structure": {"cell": {"a": 5.221, "c": 14.012}, "sites": [["Ni", "6a", 0, 0, 0], ["Sn", "6a", 0, 0, 0.2048], ["O", "18b", 0.0332, 0.3647, 0.2691]], "relaxed_in": "r²SCAN+U (U = 2.4 eV on Ni)", "starting_structure": "a calculated one from the Alexandria database"}, "values": {"lines_allowed_by_symmetry": 13, "strongest_line_cm-1": null, "strongest_line_percent_of_area": null, "strongest_line_efficiency_1e-9_per_cm_per_sr": null, "total_efficiency_1e-9_per_cm_per_sr": null, "lines": [{"frequency_cm-1": 203, "symmetry": "E", "area_percent_of_strongest": null, "kinetic_energy_and_motion": "Sn 72%, Ni 24%"}, {"frequency_cm-1": 211, "symmetry": "A1", "area_percent_of_strongest": null, "kinetic_energy_and_motion": "Ni 53%, Sn 40%"}, {"frequency_cm-1": 227, "symmetry": "E", "area_percent_of_strongest": null, "kinetic_energy_and_motion": "Ni 74%, Sn 21%"}, {"frequency_cm-1": 270, "symmetry": "E", "area_percent_of_strongest": null, "kinetic_energy_and_motion": "Ni 56%, Sn 33%"}, {"frequency_cm-1": 307, "symmetry": "E", "area_percent_of_strongest": null, "kinetic_energy_and_motion": "O 93%"}, {"frequency_cm-1": 310, "symmetry": "A1", "area_percent_of_strongest": null, "kinetic_energy_and_motion": "O 79%, Ni 17%; stretches Ni–O"}, {"frequency_cm-1": 339, "symmetry": "E", "area_percent_of_strongest": null, "kinetic_energy_and_motion": "O 90%; stretches Ni–O"}, {"frequency_cm-1": 414, "symmetry": "E", "area_percent_of_strongest": null, "kinetic_energy_and_motion": "O 89%; stretches Ni–O"}, {"frequency_cm-1": 448, "symmetry": "A1", "area_percent_of_strongest": null, "kinetic_energy_and_motion": "O 96%; stretches Ni–O"}, {"frequency_cm-1": 463, "symmetry": "E", "area_percent_of_strongest": null, "kinetic_energy_and_motion": "O 95%; stretches Ni–O"}, {"frequency_cm-1": 536, "symmetry": "E", "area_percent_of_strongest": null, "kinetic_energy_and_motion": "O 96%; stretches Sn–O"}, {"frequency_cm-1": 591, "symmetry": "A1", "area_percent_of_strongest": null, "kinetic_energy_and_motion": "O 96%; stretches Sn–O"}, {"frequency_cm-1": 641, "symmetry": "E", "area_percent_of_strongest": null, "kinetic_energy_and_motion": "O 96%; stretches Sn–O"}], "optical_modes_by_where_symmetry_allows_them": {"Raman and infrared": "4A1 + 9E", "neither Raman nor infrared": "5A2"}, "mean_electronic_permittivity_in_PBEsol": null}, "ground_state": {"method": "r²SCAN+U", "program": "dft", "energy_above_hull_meV_per_atom": 22, "magnetic_order": "antiferromagnetic"}, "notes_on_the_results": {"notes": ["The program's own bound on the numerical error of the Raman tensors, in PBEsol, stayed over a quarter of their largest entry on the meshes that were tried. That happens where the bands are light and the gap is narrow, and here the gap on the k-mesh is about 0.4 eV. So the lines' areas, the permittivity and any longitudinal frequency are unsettled, and nothing that rests on them counts as a value.", "By the unsettled areas, the line of largest area, at 448 cm⁻¹ and of symmetry A1, has an efficiency of 4290 × 10⁻⁹ per cm and steradian, and 30% of the area of all the transverse lines. Together, they have 14245 × 10⁻⁹ per cm and steradian.", "The line at 310 cm⁻¹ is 68% as strong as the strongest, so the calculation's error could make them change places.", "In the vibration at 448 cm⁻¹, with the largest move of an atom taken as 0.1 Å, the first-order changes of length include +0.03 to +0.04 Å for Sn–O (2.03 to 2.13 Å long, and changing most at 2.03) and −0.11 to +0.07 Å for Ni–O (2.05 to 2.13 Å long, and changing most at 2.05).", "The Raman tensors hadn't settled with the k-points and the real-space grids. The DFT code bounds their error by 62% of the largest entry, and a strength goes as their square.", "With a least direct gap of only 0.42 eV in PBEsol, the Raman strengths are rough, and in our test a gap of 1.2 eV gave ZnO the wrong strongest line. They grow fast as a gap narrows, so any error in the gap shows in them, and a laser of 2.33 eV that is near the real gap, or above it, gives other strengths, by resonance.", "A separate calculation of its harmonic spectrum, by frozen waves, found no imaginary mode at its own wavevectors.", "The remaining notes are on the crystal's structure and ground state.", "Learned potentials relaxed some other structures of this formula and put them higher, and DFT didn't calculate them, so one may still be lower."]}, "run_times": {"this_property": ["r²SCAN+U finite-difference Γ-point phonons with their ground state (10 atoms, 5×5×5 k-mesh, spin-polarised): 5.8 min on 16 vCPUs (AMD EPYC).", "PBEsol single point, 4 runs (10 atoms, spin-polarised): from 7 s (5×5×5 k-mesh) to 17 s (7×7×7 k-mesh) on 4 vCPUs (AMD EPYC), summing to 41 s.", "PBEsol DFPT Raman tensors and χ⁽²⁾ with their ground state, 2 runs (10 atoms, 8×8×8 k-mesh for the field's response in a reduced basis, spin-polarised): 16 min (5×5×5 k-mesh) and 18 min (6×6×6 k-mesh) on 16 vCPUs (AMD EPYC).", "PBEsol DFPT permittivity and Born charges with their ground state (10 atoms, 5×5×5 k-mesh, 10×10×10 k-mesh for the density and further k-points of its own for the field's response, spin-polarised): 86 s on 16 vCPUs (AMD EPYC).", "PBEsol single point with band energies (10 atoms, 7×7×7 k-mesh, bands at 173 k-points, spin-polarised): 12 s on 16 vCPUs (AMD EPYC).", "PBEsol single point with band energies (10 atoms, 7×7×7 k-mesh, bands at 18 k-points, spin-polarised): 17 s on 4 vCPUs (AMD EPYC).", "Together these used 11 vCPU-hours."]}}